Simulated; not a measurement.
{"formula": "BaAgF4", "space_group": "I4/mcm", "property": "electronic permittivity and Born charges", "method": {"name": "HSE06 perturbation theory, with the ions held, on the structure from r²SCAN, in its magnetic order", "program": "dft", "known_error": "In our tests of HSE06 on 15 magnetic insulators, beside four in which it gave no value or didn't finish, the electronic permittivity was typically 6% from the measured one, and no crystal's mean error was much over 10%, except in two compounds of Eu, whose values were 20 and 51% too high, but no tested crystal had a moment on a 4d or 5d metal."}, "notes": ["The indices and the reflectance, at normal incidence, hold well below the gap and above the vibrations, and the polarisability is by Clausius and Mossotti's relation. A single permittivity is a mean over directions, and the single index and the reflectance follow from the mean electronic permittivity. The principal indices are listed lowest first, and the birefringence is their spread.", "Tensors have x along a and y in the plane of a and b, and a Born tensor is that of the atom at its site's listed position, with a row for each direction of the field.", "The structure's stability wasn't tested in HSE06.", "The remaining notes are on the crystal's structure and ground state.", "r²SCAN can choose the wrong magnetic order, or give one to a crystal that really has none."], "caution": "Some of these results are doubtful; see the notes after them.", "structure": {"cell": {"a": 6.078, "c": 11.474}, "sites": [["Ag", "4d", 0, 0.5, 0], ["Ba", "4a", 0, 0, 0.25], ["F", "16l", 0.1766, 0.6766, 0.125]], "relaxed_in": "r²SCAN", "starting_structure": "a calculated one, made by putting other elements into a structure from the Materials Project or the Crystallography Open Database and relaxing it with the learned potential PET-OMat"}, "values": {"electronic_permittivity": 2.51, "refractive_index": 1.58, "principal_refractive_indices": [1.562, 1.562, 1.628], "birefringence": 0.066, "reflectance_below_the_gap": 0.051, "electronic_polarisability_Å3_per_formula_unit": 8.47, "electronic_permittivity_tensor": [[2.44, 0, 0], [0, 2.44, 0], [0, 0, 2.65]], "born_charges_e": [{"site": "Ag", "mean": 2.08, "tensor": [[1.91, 0.65, 0], [0.65, 1.91, 0], [0, 0, 2.42]]}, {"site": "Ba", "mean": 2.75, "tensor": [[2.73, 0, 0], [0, 2.73, 0], [0, 0, 2.79]]}, {"site": "F", "mean": -1.21, "tensor": [[-1.16, -0.04, -0.39], [-0.04, -1.16, -0.39], [-0.38, -0.38, -1.3]]}]}, "ground_state": {"method": "r²SCAN", "program": "dft", "energy_above_hull_meV_per_atom": 0, "magnetic_order": "antiferromagnetic"}, "notes_on_the_results": {"notes": ["Where the gap without exact exchange is narrow or closed, as it is here, HSE06's electronic permittivity can be far off.", "The remaining notes are on the crystal's structure and ground state.", "Without a U, the gap in r²SCAN of a compound with moments on an open d shell can be several times too narrow."]}, "run_times": {"this_property": ["HSE06 single point (24 atoms, 18 k-points, spin-polarised): 33 s on 16 vCPUs (AMD EPYC).", "HSE06 DFPT permittivity and Born charges with their ground state (24 atoms, 18 k-points, further k-points of its own for the field's response, spin-polarised): 3.2 min on 32 vCPUs (AMD EPYC).", "Together these used 1.9 vCPU-hours."]}}